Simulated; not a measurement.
{"formula": "Mo3Pd2N", "space_group": "P4_132", "property": "dilute substitutional solute", "of": {"solute": "Ca"}, "method": {"name": "r²SCAN supercell, relaxed in a fixed cell and corrected for its strain", "program": "dft", "known_error": "In pure non-magnetic metals, plain r²SCAN missed 22 measured heats of solution by 0.13 eV on average and up to 0.5, 32 changes of volume by 0.6 Å³ and up to 3.8, with transition metals' the worst, and 18 bindings with a vacancy by 0.07 eV and up to 0.2, and all three heats at saturation were 0.3 to 0.7 eV too high; no compound was checked."}, "notes": ["One atom of Ca took the place of one of Mo or Pd or N in a supercell of 48 atoms that repeats every 9.6 Å, and the atoms were relaxed in the fixed cell. Each of three unlike sites was calculated."], "structure": {"cell": {"a": 6.823}, "sites": [["Mo", "12d", 0.125, 0.2019, 0.4519], ["Pd", "8c", 0.0601, 0.0601, 0.0601], ["N", "4a", 0.375, 0.375, 0.375]], "relaxed_in": "r²SCAN", "starting_structure": "a measured one from the Crystallography Open Database"}, "values": {"replaces": "Mo", "heat_of_solution_from_its_element_eV": 0.64, "chemical_potential_of_the_replaced_atom_for_that_heat_from_its_element_eV": -0.08, "heat_of_solution_at_saturation_eV": 2.66, "change_of_volume_Å3_per_solute_atom": 7.4}, "ground_state": {"method": "r²SCAN", "program": "dft", "energy_above_hull_meV_per_atom": 0, "magnetic_order": "none"}, "notes_on_the_results": {"notes": ["Its heat of solution on Mo is 0.64 eV, counted from fcc Ca (space group Fm-3m). That is for the growth of the host that favours the solute most, with a chemical potential, counted from the element at 0 K, of −0.08 eV for Mo, in equilibrium with N₂ gas at 1000 K and 1 bar and solid MoPd₂ from the Materials Project. The heat would be 2.51 eV on Pd and 8.41 eV on N, in the growth that favours each. So those differences needn't be site preferences. The Ca prefers the site of Mo to that of Pd by 1.97 eV where the host is grown poorest in Mo, the site of Mo to that of Pd by 1.80 eV where it is poorest in Pd, and the site of Mo to that of Pd by 1.85 eV where it is poorest in N. At saturation the heat on Mo is 2.66 eV, with chemical potentials, counted from the elements at 0 K, of −1.95 eV for Ca and 0.00 eV for Mo, in equilibrium with elemental Mo, solid MoPd₂ from the Materials Project and solid CaMoN₂ (structure by analogy). That heat depends on how stable solid CaMoN₂ really is, for which only a predicted structure was used. The higher the heat at saturation, the less dissolves.", "With the Ca on Mo, relaxing moves the nearest atoms: 2 N by 0.15 Å outwards. The Ca ends 0.05 Å off the site, and as nearest neighbours has 2 N at 2.30 Å. By the cell's stress and the host's bulk modulus, each atom of Ca would swell the crystal by 7.4 Å³, or 56% of a mean atom's volume. For the fixed cell's strain, 0.05 eV has been taken off its energy there. This state has no moments, and no run started with one on the solute.", "On Pd the Ca would change the volume by +8.3 Å³, and has 3 Pd at 2.53 Å and 9 Mo at 2.88 to 3.02 Å. On N it would change the volume by +20.8 Å³, and has 6 Mo at 2.46 Å.", "No site between the atoms was calculated. Each cell was relaxed again after the Ca had been pushed 0.3 Å off its place, so that no symmetry could hold it. That gained no more than 0.02 eV. A lower form may still have been missed. Zero-point motion and the entropy of vibrations are left out."]}, "run_times": {"this_property": ["Choice of a supercell: 2 s on 16 vCPUs (AMD EPYC).", "r²SCAN single point, 9 runs: from 16 s (24 atoms, 432 k-points) to 2.3 min (48 atoms, 6×6×6 k-mesh) on 16 vCPUs (AMD EPYC), summing to 8.4 min.", "r²SCAN relaxation in a fixed cell, 9 runs (48 atoms, 3×3×3 k-mesh): from 24 s (4 steps) to 68 s (6 steps) on 16 vCPUs (AMD EPYC), summing to 6.6 min.", "Together these used 4.0 vCPU-hours.", "Its runs, timed or not, include those on the perfect crystal, but not any shared ones behind its elements' energies and its competing phases."]}}